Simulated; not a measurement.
{"formula": "La4N3F", "space_group": "Cmmm", "property": "Bader charges", "method": {"name": "r²SCAN, with Bader's analysis of the density", "program": "our DFT code", "known_error": "In our tests on over 100 crystals, our DFT code's and VASP's mean charges of an element differed by 0.01 e in the median, and by about 0.3 e at most, in perchlorates, where our DFT code's match a calculation with all the electrons."}, "notes": ["Sites are numbered by element in the order of the structure's list, and are given only where an element's atoms differ by 0.05 e or more.", "A Bader charge is not an oxidation state: in a salt it's usually smaller, and in an alloy it also counts how the atoms share the space.", "Our own script averages the atoms' charges, and gives any maximum of the density on a bond between two like atoms of a non-metal or metalloid to those atoms.", "Electrons between the atoms, as in an electride, count as an atom's unless the density has a maximum there."], "structure": {"cell": {"a": 7.51, "b": 10.492, "c": 3.714}, "sites": [["La", "4g", 0.2652, 0, 0], ["La", "4j", 0, 0.2552, 0.5], ["N", "2c", 0.5, 0, 0.5], ["N", "4e", 0.25, 0.25, 0], ["F", "2d", 0, 0, 0.5]], "relaxed_in": "r²SCAN", "starting_structure": "a calculated one from the Alexandria database"}, "values": {"mean_charges_e": {"La": 1.62, "N": -1.86, "F": -0.89}, "charges_of_unlike_sites_e": {"La1": 1.57, "La2": 1.67}, "mean_basin_volumes_Å3": {"La": 21.1, "N": 16.4, "F": 12.7}}, "ground_state": {"method": "r²SCAN", "program": "our DFT code", "energy_above_hull_meV_per_atom": 23, "magnetic_order": "none"}, "run_times": {"this_property": ["Our DFT code, r²SCAN single point with Bader charges (8 atoms, 600 k-points): 16 s on 4 vCPUs (AMD EPYC)."]}}